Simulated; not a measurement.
{"formula": "Sn4As2P", "space_group": "I-42m", "property": "orbital make-up of the electronic states", "method": {"name": "r²SCAN+rVV10, with Löwdin's projections of the states", "program": "our DFT code", "known_error": "In our tests on 61 crystals, our DFT code and VASP agreed within 0.05 eV on a centre and 1 point on a share nine times in ten, but another choice of orbitals often changes a share by 10 to 60% of itself, and typically moves a centre by 0.1 eV, or by 0.3 for an early metal's d and 0.7 for a metal's p."}, "notes": ["Our DFT code projects the states on free atoms' orbitals, made orthogonal by Löwdin's method, and our own script averages over energy, so counts and shares are approximate.", "A shell's centre is the mean energy of the middle 80% of its filled states, over all its element's atoms, and its marks are the means around their 10% and 90% points. Its count includes its share of the bonds, so a formally empty shell has one too.", "Energies are from the Fermi level, and states are counted down to −17 eV. A shell may have gaps between its marks, so its centre is a mean and needn't be a level. Weight in a distant band can pull a mark far out, and the centre too.", "Densities of states are of both spins, and are converged to about 5%, except beside narrow peaks and in dips. Those at the Fermi level are averaged over about 0.1 eV, so beside a steep edge they take in its tail.", "The rest of the states lies in shells that aren't named, such as most elements' outer s, or in no orbital, as between the atoms.", "These states are calculated without spin–orbit coupling, which would split Sn 5p."], "structure": {"cell": {"a": 5.801, "c": 11.469}, "sites": [["Sn", "8i", 0.2114, 0.2114, 0.4013], ["As", "4d", 0, 0.5, 0.25], ["P", "2a", 0, 0, 0]], "relaxed_in": "r²SCAN+rVV10", "starting_structure": "a calculated one from the Alexandria database"}, "values": {"filled_shells": {"Sn 5s": {"electrons_per_atom": 1.6, "centre_eV": -6.73, "lower_mark_eV": -11.0, "upper_mark_eV": -1.3}, "Sn 5p": {"electrons_per_atom": 2.2, "centre_eV": -3.68, "lower_mark_eV": null, "upper_mark_eV": -0.8}, "As 4s": {"electrons_per_atom": 1.6, "centre_eV": -11.08, "lower_mark_eV": -12.4, "upper_mark_eV": -5.6}, "As 4p": {"electrons_per_atom": 3.5, "centre_eV": -3.24, "lower_mark_eV": -7.1, "upper_mark_eV": -0.9}, "P 3p": {"electrons_per_atom": 3.7, "centre_eV": -3.32, "lower_mark_eV": -7.3, "upper_mark_eV": -0.9}}, "states_at_the_fermi_level_per_eV_per_atom": 0.53, "mean_states_per_eV_per_atom_in_ranges_from_the_fermi_level": {"−1.5 to 0 eV": 0.44, "−0.3 to 0 eV": 0.57, "0 to 0.3 eV": 0.39, "0 to 1.5 eV": 0.26}, "shares_at_the_fermi_level_percent": {"Sn 5p": 34, "As 4p": 33, "Sn 5s": 20, "P 3p": 7, "As 4s": 2, "the rest": 3}, "states_at_the_fermi_level_per_eV_per_atom_of_its_element": {"Sn 5s": 0.18, "Sn 5p": 0.32, "As 4s": 0.031, "As 4p": 0.62, "P 3p": 0.27}}, "ground_state": {"method": "r²SCAN+rVV10", "program": "our DFT code", "energy_above_hull_meV_per_atom": 90, "magnetic_order": "none"}, "notes_on_the_results": {"notes": ["Part of Sn 5p lies far down, among the s bands, which pull its lower mark down to −10.3 eV, so that isn't given as a value.", "Within 1.5 eV of the Fermi level the density of states, per eV and atom and averaged over about 0.1 eV, is highest (0.77) at −1.45 eV. It stays above half of that from −1.63 to −1.27 eV, which reaches beyond those 1.5 eV. Within 1.5 eV of the Fermi level it is lowest (0.083) at +0.65 eV."]}, "run_times": {"this_property": ["Our DFT code, r²SCAN+rVV10 single point with density of states (7 atoms, 7×7×7 k-mesh, 13×13×13 k-mesh for the density of states): 24 s on 16 vCPUs (AMD EPYC)."]}}